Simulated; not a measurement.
{"formula": "PbIBr2", "space_group": "C2/m", "property": "orbital make-up of the electronic states", "method": {"name": "r²SCAN+rVV10, with Löwdin's projections of the states", "program": "our DFT code", "known_error": "In our tests on 61 crystals, our DFT code and VASP agreed within 0.05 eV on a centre and 1 point on a share nine times in ten, but another choice of orbitals often changes a share by 10 to 60% of itself, and typically moves a centre by 0.1 eV, or by 0.3 for an early metal's d and 0.7 for a metal's p."}, "notes": ["Our DFT code projects the states on free atoms' orbitals, made orthogonal by Löwdin's method, and our own script averages over energy, so counts and shares are approximate.", "A shell's centre is the mean energy of the middle 80% of its filled states, over all its element's atoms, and its marks are the means around their 10% and 90% points. Its count includes its share of the bonds, so a formally empty shell has one too.", "Energies are from the valence-band top, and states are counted down to −17 eV. A shell may have gaps between its marks, so its centre is a mean and needn't be a level. Weight in a distant band can pull a mark far out, and the centre too.", "The shares of the highest filled and the lowest empty state are means over any states that are degenerate with them. Those within 0.3 eV can differ, since a flatter band nearby can outweigh that state.", "The rest of the states lies in shells that aren't named, such as most elements' outer s, or in no orbital, as between the atoms.", "These states are calculated without spin–orbit coupling, which would split Br 4p, I 5p and Pb 6p.", "The remaining notes are on the crystal's structure and ground state.", "The gap of a halide in r²SCAN+rVV10 is typically 25 to 35% too narrow, by our tests.", "With spin–orbit coupling a gap in r²SCAN+rVV10 is usually too narrow, so it needn't be nearer the real one than the gap without."], "values": {"filled_shells": {"Pb 6s": {"electrons_per_atom": 2.0, "centre_eV": -6.81, "lower_mark_eV": -8.0, "upper_mark_eV": -1.1}, "Pb 6p": {"electrons_per_atom": 1.4, "centre_eV": null, "lower_mark_eV": null, "upper_mark_eV": -1.9}, "I 5p": {"electrons_per_atom": 5.0, "centre_eV": -1.88, "lower_mark_eV": -4.3, "upper_mark_eV": -0.3}, "Br 4p": {"electrons_per_atom": 5.4, "centre_eV": -1.99, "lower_mark_eV": -3.7, "upper_mark_eV": -0.9}}, "shares_within_0.3_eV_of_the_valence_band_top_percent": {"I 5p": 94, "Br 4p": 4, "Pb 6p": 1}, "shares_within_0.3_eV_of_the_conduction_band_bottom_percent": {"I 5p": 79, "Pb 6p": 7, "Br 4p": 7, "the rest": 6}, "shares_of_the_highest_filled_state_percent": {"I 5p": 98, "Br 4p": 2}, "shares_of_the_lowest_empty_state_percent": {"I 5p": 77, "Pb 6p": 11, "Br 4p": 5, "the rest": 7}}, "structure": {"cell": {"a": 20.1, "b": 4.448, "c": 8.098, "beta": 117.97}, "sites": [["Pb", "4i", 0.2262, 0, 0.233], ["I", "4i", 0.0402, 0, 0.9034], ["Br", "4i", 0.1737, 0, 0.7835], ["Br", "4i", 0.3413, 0, 0.6326]], "relaxed_in": "r²SCAN+rVV10", "starting_structure": "a calculated one from the Alexandria database"}, "ground_state": {"method": "r²SCAN+rVV10", "program": "our DFT code", "energy_above_hull_meV_per_atom": 49, "magnetic_order": "none"}, "notes_on_the_results": {"notes": ["Part of Pb 6p lies far down, among the s bands, which pull its lower mark down to −14.2 eV, and can pull its centre too, which comes out at −4.07 eV, so neither is given as a value."]}, "run_times": {"this_property": ["Our DFT code, r²SCAN+rVV10 single point with density of states (8 atoms, 144 k-points, 1,352-point k-mesh for the density of states): 53 s on 16 vCPUs (Intel Xeon)."]}}